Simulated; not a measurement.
{"formula": "La2O3", "space_group": "Ia-3", "property": "point defect", "of": {"defect": "C on O's site"}, "method": {"name": "r²SCAN supercell at one k-point, searched from several starting structures in PBEsol, corrected for its size, and set against HSE06's band edges, with the energies of the states that are stable or nearly so from a larger supercell of 160 atoms", "program": "VASP 6.6.1, with our DFT code for the band edges and the permittivity, and pydefect 0.10.1 for the correction", "known_error": "Twenty-four acceptors' levels were 0.26 eV from measured ones on average, and mostly too deep; formation energies were 0.5 eV off for Schottky and Frenkel pairs, nearly all in halides, and a like calculation of neutral oxygen vacancies was 0.8 eV off; those tests had no larger supercell, with which 21 acceptors' error fell from 0.22 to 0.16 eV."}, "notes": ["The remaining notes are on the crystal's structure and ground state.", "The gap in r²SCAN is typically 20 to 30% too narrow, by our tests."], "caution": "Some of these results are doubtful; see the notes after them.", "structure": {"cell": {"a": 11.379}, "sites": [["La", "8a", 0, 0, 0], ["La", "24d", 0.2789, 0, 0.25], ["O", "48e", 0.102, 0.1393, 0.6285]], "relaxed_in": "r²SCAN", "starting_structure": "a calculated one from the Materials Project"}, "values": {"host_band_gap_eV": 4.92, "stable_charges": null, "transition_levels": [{"charges": "+4/+2", "above_valence_band_eV": null, "below_conduction_band_eV": null}, {"charges": "+2/+1", "above_valence_band_eV": null, "below_conduction_band_eV": null}, {"charges": "+1/0", "above_valence_band_eV": null, "below_conduction_band_eV": null}, {"charges": "0/-1", "above_valence_band_eV": null, "below_conduction_band_eV": null}, {"charges": "-1/-2", "above_valence_band_eV": 3.72, "below_conduction_band_eV": 1.2}], "formation_energy_with_fermi_level_at_valence_band_top_eV": {"+4": -8.13, "+3": -5.17, "+2": null, "+1": 0.15, "0": null, "-1": 6.22, "-2": 9.95}, "formation_energy_with_fermi_level_in_mid_gap_eV": null, "growth_for_these_energies": {"favours_the_defect": "most", "chemical_potentials_from_elements_at_0_K_eV": {"C": -0.38, "O": -5.99}, "in_equilibrium_with": ["solid La₄C₇ (structure by analogy)", "solid La₃CO₂ (structure by analogy)"]}, "unpaired_electrons": {"+4": 0, "+2": 0, "+1": 1, "0": 0, "-1": 1, "-2": 0}}, "ground_state": {"method": "r²SCAN", "program": "our DFT code", "energy_above_hull_meV_per_atom": 0, "magnetic_order": "none"}, "notes_on_the_results": {"notes": ["Charges from +4 to −2 were calculated, in a supercell of 80 atoms whose images lie 11.4 Å apart. There, at one mean-value k-point, away from Γ, VASP relaxed 52 defect structures with PBEsol, and then, with r²SCAN, the best at each charge that the defect held. A relaxation stops, often at its first step in the second functional, once it is predicted to gain under 4 meV more in the first or 8 meV in the second, and that gain is counted. One that runs out of steps may have up to 50 meV left. The size correction (after Kumagai and Oba) uses a static permittivity of 17.3.", "Aligned by the mean electrostatic potential, HSE06's valence-band top lies 0.67 eV below r²SCAN's, and its conduction-band bottom 0.35 eV above r²SCAN's, whose gap is 3.90 eV with the supercell's settings. Unless it is said below, a deep level stays put while those edges move, so its depth changes by that edge's shift.", "With r²SCAN, VASP also relaxed the states that are stable or nearly so in a larger supercell, of 160 atoms whose images lie 16.1 Å apart, and corrected them likewise. That changed their energies by +0.14 eV at +4, +0.09 eV at +3, +0.01 eV at +2, −0.05 eV at +1, −0.03 eV at 0, +0.01 eV at −1 and +0.04 eV at −2. The results include those changes, while the structures, the relaxation that follows a capture and any other state's energy are the first cell's. Counting from the valence-band top, the first cell alone gave (+4/+1) at 2.82 eV; (+1/−1) at 3.01 eV; (−1/−2) at 3.69 eV. Not all of that is settled. A still larger cell might move the formation energy by up to as much again, either way.", "At a charge of −2, it has 4 La at 2.39 to 2.48 Å, where O had 4 La at 2.42 to 2.50 Å. At a charge of −1, with one unpaired electron and 59% of the atoms' spin on one C, it has 4 La at 2.39 to 2.64 Å, where O had 4 La at 2.42 to 2.50 Å. At a charge of +1, with one unpaired electron and 55% of the atoms' spin on one C, it has 1 O at 1.38 Å and 1 La at 2.60 Å, where O had 4 La at 2.42 to 2.50 Å (of which 3 La are now 2.71 to 4.46 Å away), and lies 1.9 Å off the site. At a charge of +4, it has 2 O at 1.31 Å, where O had 4 La at 2.42 to 2.50 Å (of which 4 La are now 2.81 to 5.05 Å away), and lies 2.4 Å off the site, and 2 O atoms have moved 0.6 to 0.7 Å towards the defect's site.", "The following capture's numbers are only for information, and aren't settled, since the energy of one of its two charges isn't. At a charge of +2 the defect can capture an electron from the conduction-band bottom, which frees 2.63 eV. The atoms then move, by 4.8 amu^½ Å in mass-weighted distance, and give 1.18 eV to phonons, so the emission peaks at 1.46 eV. Of that relaxation, 0.30 eV is the correction for the cell's size, mostly for the ions' polarisation beyond it. The motion and its forces are only those within the cell. By the forces that set off that motion, the phonons' mean energy is 89 meV, and so the Huang–Rhys factor is 13. That makes the band 0.76 eV wide at half its height in the cold, and 0.79 eV at 300 K. The two states' parabolas cross 0.45 eV up, which is the classical barrier to capture without light. Any error in HSE06's gap passes into these energies. This capture is at the level (+2/+1), 2.29 eV above the valence-band top and 2.63 eV below the conduction-band bottom. That isn't among the levels above, since the state at a charge of +2 misses being stable by 0.47 eV where it comes nearest. In that state, it has 1 O at 1.27 Å, where O had 4 La at 2.42 to 2.50 Å (of which 4 La are now 2.78 to 4.35 Å away), and lies 1.7 Å off the site, and one O atom has moved 0.8 Å towards the defect's site.", "Much of the conduction-band bottom lies on La, whose 4f levels r²SCAN misplaces, so the defect's levels are less sure than usual.", "The closed shell at a charge of +2 came out unstable beside a stable open one, from whose structure it wasn't started. So a lower form or spin of it may have been missed, and its energy and levels aren't settled. The closed shell at a charge of 0 came out unstable beside a stable open one, from whose structure it wasn't started. So a lower form or spin of it may have been missed, and its energy and levels aren't settled. That charge may be the lowest in mid-gap, so the energy there isn't settled.", "These numbers aren't settled, and are only for information. The charges that came out stable are +4, +1, −1 and −2. With the Fermi level at the valence-band top, the formation energy came out at −2.14 eV at a charge of +2 and 3.41 eV at 0. Counted from the valence-band top, the runs put the level (+4/+1) at 2.76 eV and the level (+1/−1) at 3.04 eV. In mid-gap the formation energy came out at 1.72 eV.", "O₂ is taken as no richer than at 1000 K and 1 bar, and all else is at 0 K. With the Fermi level less than 2.03 eV above the valence-band top its energy is below zero, so it would form until it had pushed the Fermi level back.", "Its structure at a charge of 0 isn't described here, and may differ by bonds that are broken or made. No charge more positive than +4 was calculated, though it may reach one, so a level may be missing, and the formation energy too high. At a charge of +4 it has moved so far that it is really an interstitial beside a vacancy. Only the nearest neighbours are listed, so longer bonds may be left out. HSE06 often makes so wide a gap too narrow, by a few tenths of an eV or, in the widest, by over 2 eV, so levels may lie further from one edge or both than is given, and one just inside the true gap may be missed. The edges' error also passes into the formation energies of charged states, and of those with a shallow or localised carrier.", "Another form of this crystal is 3 meV per atom lower, so this one may be unstable to a distortion that this supercell can't hold."]}, "run_times": {"this_property": ["Our DFT code, r²SCAN single point (40 atoms, 3×3×3 k-mesh): 14 s on 4 vCPUs (AMD EPYC).", "Our DFT code, HSE06 single point with band energies (40 atoms, 2×2×2 k-mesh, bands at 2 k-points): 3.7 min on 16 vCPUs (AMD EPYC).", "Our DFT code, r²SCAN single point with band energies (40 atoms, 3×3×3 k-mesh, bands at 4 k-points): 11 s on 16 vCPUs (AMD EPYC).", "Our DFT code, r²SCAN DFPT Γ-point phonons, permittivity and Born charges with their ground state (40 atoms, 3×3×3 k-mesh, further k-points of its own for the field's response): 2.3 min on 16 vCPUs (AMD EPYC).", "pydefect, finite-size charge corrections, 53 runs: 2 to 3 s each on 4 vCPUs, summing to 2.0 min.", "Its runs, timed or not, include those on the perfect crystal, and any on an element, but not those behind its hull of competing phases."]}}